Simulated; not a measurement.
{"property": "capture of carriers at a defect's level", "host": "monoclinic HfO₂", "formula": "HfO2", "space_group": "P2_1/c", "defect": "Ca on a site of Hf next to La on a site of Hf", "symbol": "Ca_Hf–La_Hf", "level": "(-2/-3)", "method": "Every value is calculated by DFT, and not measured, in our plane-wave PAW DFT code. Each is under its method's name: the screened hybrid HSE06; DD-r²SCAN, which is r²SCAN with a share of 1/ε∞ = 0.22 of unscreened exact exchange; the middle-range hybrid HISS; or plain r²SCAN, whose gap is too narrow. The cell has 144 sites, on r²SCAN's lattice, with one mean-value k-point and smooth cutoffs centred on 510 eV (HSE06 and HISS) and 540 eV (DD-r²SCAN and r²SCAN). Each charge's start came from a search of many sites, shapes and spins in r²SCAN and HSE06, on an earlier build. HSE06 relaxed those starts. To find two states that a downhill path joins, one charge's structure is then given the other charge and relaxed. Each method relaxed both states at those spins, and followed each along the line through the minima, with closed shells kept unpolarised. Lower electronic states were searched for at both minima's structures, and not at the other points. The points take a looser SCF tolerance than the default, which moved a test's energy by under 0.2 meV. Where the carrier leaves its orbital on the defect, the difference of the two curves is extended as a straight line. Levels have Kumagai and Oba's correction (Phys. Rev. B 89, 195205), and count from that method's own band edges. The ions beyond the cell are added, as a second vibration that a point charge displaces, to the relaxation energies, Huang–Rhys factors, light, barriers and cross-sections. Cross-sections follow Alkauskas, Yan and Van de Walle (Phys. Rev. B 90, 075202), on each method's anharmonic curves. All take HSE06's electron–phonon coupling with the bands within 26 meV of the edge, uncorrected for the cell's charge, and a point charge's Sommerfeld factor at HSE06's harmonic mean mass. That analysis is by our own code. There is no spin–orbit coupling, dispersion term, vibrational entropy or narrowing of the gap by vibrations.", "lab_check": {"result": "This kind missed most of the marks that were set before it was compared with measurements. Only its levels passed. The figures are HSE06's, mostly for Si, Ge and GaN, and no gate oxide or silicon nitride was checked.", "levels": "Passed in HSE06 and DD-r²SCAN, and missed in the other two. 55 of 57 were found, and missed by 0.13 eV on average (10% of the gap), and by up to 0.67. DD-r²SCAN's missed by 0.13, HISS's by 0.18 and r²SCAN's by 0.28. Differences within a host missed by 0.14 eV, which is 90% of their mean size, though those over 0.2 eV had the right sign in 93% of pairs. The only three in oxides (Ga₂O₃ and ZnO) were all about 0.4 eV too shallow (34 to 71% of their depth). HSE06's gaps of GaN and AlN are 8% too narrow, and the other hybrids' 5 to 16% too wide. Oxides' gaps may be further off.", "relaxation_energies": "Missed. 20 were too large by 0.17 eV on average (53% of the measured mean), as an offset and not a factor, and the other hybrids' were larger still. In GaN about 0.07 eV of that comes from how the measured ones are defined. Changes within a host were good to 28%, and those over 0.1 eV had the right sign in 96% of pairs. Ten phonon energies were 37% too low, largely as they leave out the ions beyond the cell.", "light": "Missed. All 16 energies were too low, by 0.45 eV on average (17%; DD-r²SCAN's missed by 12% and HISS's by 11%) and by up to 1.3 in ZnO, though changes over 0.2 eV within a host all had the right sign. Ten widths in GaN were within 11% on average, but their order was unreliable.", "cross_sections": "Missed badly. 30 of 44 got a value. The 16 that release under three times their relaxation energy were off by a median factor of 10, and by up to 10⁵. The other 14 were off by a median factor of about 6,000, and by up to 10¹⁰ or more, nearly all too low, as were all 7 at attractive centres.", "barriers": "Missed. The cross-sections' own had a value for only 11, which missed by 0.02 eV on average, or as much as their size. Of the 16 classical barriers on the curves, 8 were under 0.1 eV, and the rest were 0.12 to 2.3 eV. So a high barrier or a small cross-section here doesn't show that the real capture is slow."}, "known_error": "A random sample, of 69 levels of 25 defects, was repeated in HSE06 in a cell about twice as large, at one k-point. In gaps over 2 eV the levels moved by 0.3% of the gap on average, the relaxation energies by 1.5% of their mean and the barriers by 5% of theirs. In narrower gaps those were 1.3%, 7% and 27%, the last mostly in a few cases. Cross-sections typically moved under twofold, but at worst by over 10⁵ (in Ge). By the later, fuller set of those repeats, about one in nine distances between the minima, and one in seven Huang–Rhys factors, moved by 10% or more. Searching 26 crossings in all coordinates changed their barriers by about 20% of their mean, and lowered 5 by over 0.1 eV. In a small cell, VASP's HSE06 repeated 172 sums of the two relaxation energies to 0.3% of their mean in the wider gaps, and to 0.5% in the narrower. In one more it ended in another electronic state, and was 55% higher. A barrier that rests on an extended curve is rough. Searching 61 defects again, with three times the random moves, found a lower state at 7 of their 183 stable charges (4%).", "definitions": "Q is the mass-weighted distance along the straight line from the higher charge's minimum (x = 0) to the lower's (x = 1). A charge's relaxation energy is its energy at the other's structure above its own minimum. Its phonon energy is from the cell's curvature along Q about that minimum, and its Huang–Rhys factor counts the phonons in its relaxation. A barrier on the curves is the least classical energy at which the two states meet, with the carrier at its band's edge. Tunnelling or a crossing off the line can make a real activation energy far lower, and a repulsive centre's field adds to it. Marcus's is (released − λ)²/4λ, for the mean relaxation energy λ, where the two are within twofold. A capture is inverted if it releases more than the final charge's relaxation energy. Light's energies are vertical ones, between the level and that band's edge. They're given where they lie in the gap and both charges keep the carrier on the defect, and don't show that it glows. A width is at half height, for a Gaussian. It takes one vibration along the line for all those in the cell, and so is narrower than they would give wherever soft and stiff ones both take part. A cross-section is for direct capture by many phonons alone, into one final structure, and is the coefficient over √(3kT/m), with the density-of-states mass. It leaves out capture through excited or hydrogen-like states, other vibrations, Auger capture and light, so a real one can be far larger. The carrier is taken to be in its band, though many oxides trap holes by themselves. A host's atom between the sites, with an empty site beside it, has sometimes just swung aside by about 1 Å, with its bonds whole. A small v is a vacancy.", "notes_with_values_in_HSE06_unless_they_name_another_method": ["In this host HSE06 traps a hole with no defect, about 0.11 eV from its band's edge. So a defect binds one only by as much as its level is deeper than that.", "Some of these results are doubtful; see the notes after them."], "band_gap_eV": {"HSE06": 5.72, "DD-r²SCAN": 6.58, "HISS": 6.58, "r²SCAN": 4.59}, "level_above_valence_band_eV": {"HSE06": 1.61, "DD-r²SCAN": 2.06, "HISS": 2.1, "r²SCAN": 0.95}, "distance_between_the_minima_u½Å": {"HSE06": 3.01, "DD-r²SCAN": 2.94, "HISS": 2.89, "r²SCAN": 2.82}, "longest_move_of_an_atom_Å": {"HSE06": 0.19, "DD-r²SCAN": 0.19, "HISS": 0.18, "r²SCAN": 0.16}, "part_of_each_relaxation_energy_from_ions_beyond_the_cell_eV": 0.28, "states": [{"charge": -2, "net_spin_μB": 1, "structure_in_HSE06": "One Ca lies on a 7-fold site of Hf, with 7 O at 2.18 to 2.53 Å. One La lies on a 7-fold site of Hf, with 7 O at 2.24 to 2.47 Å. Those two atoms are 3.84 Å apart.", "relaxation_is_a_rough_one_from_an_extended_curve_in": "r²SCAN", "relaxation_energy_eV": {"HSE06": 1.07, "DD-r²SCAN": 1.15, "HISS": 1.24, "r²SCAN": 0.79}, "phonon_energy_meV": {"HSE06": 29, "DD-r²SCAN": 31, "HISS": 33, "r²SCAN": 26}, "Huang_Rhys_factor": {"HSE06": 30.0, "DD-r²SCAN": 31.0, "HISS": 33.0, "r²SCAN": 23.0}}, {"charge": -3, "net_spin_μB": 0, "structure_in_HSE06": "One Ca lies on a 7-fold site of Hf, with 7 O at 2.16 to 2.50 Å. One La lies on a 7-fold site of Hf, with 7 O at 2.17 to 2.47 Å. Those two atoms are 3.83 Å apart.", "relaxation_energy_eV": {"HSE06": 1.45, "DD-r²SCAN": 1.5, "HISS": 1.56, "r²SCAN": 1.22}, "phonon_energy_meV": {"HSE06": 32, "DD-r²SCAN": 34, "HISS": 35, "r²SCAN": 31}, "Huang_Rhys_factor": {"HSE06": 40.0, "DD-r²SCAN": 40.0, "HISS": 40.0, "r²SCAN": 34.0}}], "electron_capture": {"reaction": "Ca_Hf–La_Hf(-2) + e⁻ → Ca_Hf–La_Hf(-3)", "centre": "repulsive", "energy_released_eV": {"HSE06": 4.11, "DD-r²SCAN": 4.52, "HISS": 4.48, "r²SCAN": 3.64}, "Marcus's_barrier_eV": {"HSE06": 1.61, "DD-r²SCAN": 1.92, "HISS": 1.7, "r²SCAN": 1.73}, "emitted_light_eV": {"HSE06": 2.66, "DD-r²SCAN": 3.02, "HISS": 2.92, "r²SCAN": 2.42}, "its_width_at_0_K_eV": {"HSE06": 0.62, "DD-r²SCAN": 0.63, "HISS": 0.65, "r²SCAN": 0.58}, "absorbed_light_that_frees_the_carrier_eV": {"HSE06": 5.18, "DD-r²SCAN": 5.67, "HISS": 5.72}, "direct_multiphonon_cross_section_at_300_K_cm²": {"HSE06": "under 1e-24", "DD-r²SCAN": "under 1e-24", "HISS": "under 1e-24", "r²SCAN": "under 1e-24"}, "in_HSE06": {"coupling_eV_per_u½Å": 0.0089, "coupling_taken_at": "Ca_Hf–La_Hf(-3)", "Sommerfeld_factor_at_300_K": 0.00016}}, "hole_capture": {"reaction": "Ca_Hf–La_Hf(-3) + h⁺ → Ca_Hf–La_Hf(-2)", "centre": "attractive", "energy_released_eV": {"HSE06": 1.61, "DD-r²SCAN": 2.06, "HISS": 2.1, "r²SCAN": 0.95}, "barrier_rests_on_an_extended_curve_in": "HSE06, DD-r²SCAN and r²SCAN", "barrier_on_the_curves_eV": {"r²SCAN": 0.01}, "Marcus's_barrier_eV": {"HSE06": 0.02, "DD-r²SCAN": 0.1, "HISS": 0.09, "r²SCAN": 0.0}, "emitted_light_eV": {"HSE06": 0.54, "DD-r²SCAN": 0.91, "HISS": 0.86}, "its_width_at_0_K_eV": {"DD-r²SCAN": 0.48, "HISS": 0.51}, "absorbed_light_that_frees_the_carrier_eV": {"HSE06": 3.06, "DD-r²SCAN": 3.56, "HISS": 3.65, "r²SCAN": 2.17}, "doubts_on_the_cross_section": "A value over 1.4e-14 cm² passes what s-wave scattering allows at 300 K, so it only shows that the capture is very fast.", "direct_multiphonon_cross_section_at_300_K_cm²": {"HSE06": 1.5e-14, "DD-r²SCAN": 4.7e-16, "HISS": 8.9e-16, "r²SCAN": 1.2e-13}, "its_range_among_the_hybrids_in_decades": 1.5, "in_HSE06": {"coupling_eV_per_u½Å": 0.0093, "coupling_taken_at": "Ca_Hf–La_Hf(-2)", "Sommerfeld_factor_at_300_K": 45.0, "coefficient_at_300_K_cm³_per_s": 9.9e-08, "cross_section_cm²": {"150 K": 1.9e-14, "450 K": 1.5e-14}, "its_activation_energy_near_300_K_eV": 0.0}}, "agreement_between_methods": {"the_level_lies": {"in the gap's lower half": "HSE06, DD-r²SCAN, HISS and r²SCAN"}, "the_lower_barrier_on_the_curves_is": {"the hole's": "HSE06, DD-r²SCAN, HISS and r²SCAN"}, "the_electron's_capture_is": {"inverted": "HSE06, DD-r²SCAN, HISS and r²SCAN"}, "the_hole's_capture_is": {"inverted": "HSE06, DD-r²SCAN, HISS and r²SCAN"}, "range_of_λ_among_the_hybrids_as_percent_of_its_mean": 10}, "atoms_in_HSE06": {"orbital_that_takes_the_carrier": "By Löwdin's projections at x = 0.5 and one k-point, which can make like atoms differ, it has 47% on O1 (mostly p), 29% on O13 (mostly p) and 8% on La1 (mostly d), and 2% on the half of the atoms that is furthest from the defect.", "bonds_and_near_distances_that_change_most_Å_from_-2_to_-3": ["O1–O13 2.14 → 2.47", "O1–Hf2 2.922 → 3.054", "Hf3–O13 2.164 → 2.036", "O1–La1 2.283 → 2.167", "Hf1–O14 2.071 → 2.155", "Hf1–O1 2.049 → 1.966", "O5–Ca1 2.246 → 2.325"], "columns": "atom | place at x = 0, in Å from the defect's middle | move to x = 1, in Å | moments at x = 0 and 1, in μB | Bader charges likewise", "nearest_atoms": ["Ca1 | -1.39 -1.31 0.22 | 0.01 0.10 -0.08 | 0.00 0.00 | 1.58 1.58", "La1 | 1.39 1.31 -0.22 | 0.07 0.03 -0.01 | 0.06 0.00 | 2.19 2.15", "O1 | -0.74 0.58 -0.64 | 0.17 0.06 0.04 | 0.53 0.00 | -1.01 -1.35", "O2 | 0.62 -2.15 0.42 | -0.03 -0.02 0.01 | 0.00 0.00 | -1.37 -1.37", "O3 | -2.10 -2.71 -1.38 | 0.01 -0.01 -0.01 | 0.00 0.00 | -1.41 -1.41", "O4 | 0.35 3.18 0.46 | 0.04 0.05 -0.01 | 0.00 0.00 | -1.35 -1.35", "O5 | -2.56 -2.81 1.41 | 0.02 0.02 -0.02 | 0.00 0.00 | -1.40 -1.40", "O6 | -0.48 -0.39 2.12 | -0.05 -0.05 0.04 | 0.00 0.00 | -1.36 -1.36", "O7 | 2.37 -0.14 1.29 | 0.00 -0.01 0.01 | 0.00 0.00 | -1.40 -1.40", "O8 | -3.03 0.05 1.24 | -0.01 0.01 -0.01 | 0.00 0.00 | -1.41 -1.41", "O9 | 0.75 2.10 -2.36 | 0.02 0.01 -0.04 | 0.01 0.00 | -1.35 -1.35", "O10 | 2.74 -0.22 -1.52 | 0.03 -0.01 -0.02 | 0.00 0.00 | -1.40 -1.40", "O11 | 2.72 2.55 1.45 | 0.04 0.03 0.03 | 0.01 0.00 | -1.40 -1.41", "O12 | 3.17 2.61 -1.33 | 0.06 0.04 -0.03 | 0.01 0.00 | -1.40 -1.41", "O13 | -2.56 0.01 -1.60 | -0.15 -0.05 -0.04 | 0.35 0.00 | -1.18 -1.40", "Hf1 | -0.96 1.08 -2.62 | 0.00 -0.04 0.13 | 0.00 0.00 | 2.73 2.72", "Hf2 | -3.50 1.46 -0.26 | 0.00 -0.04 -0.04 | 0.00 0.00 | 2.77 2.77", "Hf3 | -3.14 -1.61 -2.91 | -0.02 0.04 0.01 | 0.02 0.00 | 2.75 2.75", "O14 | -1.60 2.54 -3.94 | 0.00 -0.01 0.03 | 0.00 0.00 | -1.41 -1.41"]}, "curves_in_HSE06": {"columns": "x | Q in u½Å | the cell's energy in eV above its own minimum, of Ca_Hf–La_Hf(-2) | of Ca_Hf–La_Hf(-3). Brackets mark a point that the curve leaves out, as one charge's electrons are changing their state there or before it, and a dash one that wasn't obtained.", "points": ["-1.47 | -4.43 | 2.630 | (7.715)", "-1.12 | -3.37 | 1.428 | 5.694", "-0.77 | -2.31 | 0.624 | 3.847", "-0.40 | -1.20 | 0.158 | 2.344", "0.00 | 0.00 | 0.000 | 1.170", "0.25 | 0.75 | 0.056 | 0.650", "0.50 | 1.50 | 0.216 | 0.286", "0.75 | 2.26 | 0.466 | 0.071", "1.00 | 3.01 | 0.787 | 0.000", "1.35 | 4.06 | (1.225) | 0.138", "1.73 | 5.21 | – | 0.599", "2.12 | 6.37 | – | 1.401", "2.52 | 7.58 | – | 2.602"]}, "host_crystal": {"primitive_cell_Å": ["5.1136 0.0000 -0.0068", "0.0000 5.1816 0.0000", "-0.8647 0.0000 5.2237"], "supercell_matrix": [[-1, 2, -1], [1, 2, 1], [2, -1, -1]], "nearest_image_Å": 12.4, "means_over_directions_in_r²SCAN": {"optical_permittivity": 4.55, "static_permittivity": 17.6, "mean_longitudinal_optical_phonon_meV": 83}, "masses_of_one_band_and_valley_in_HSE06": {"electron": {"density_of_states": 1.6, "harmonic_mean": 1.3}, "hole": {"density_of_states": 3.1, "harmonic_mean": 2.7}}}, "notes_on_the_results": {"notes_with_values_in_HSE06_unless_they_name_another_method": ["Ca_Hf–La_Hf(-2) is never the lowest charge (a negative U), by at least 0.28 eV: -1 and -3 are equal at 1.81 eV from the valence band's edge.", "This Ca_Hf–La_Hf(-3) lies 0.08 eV above the lowest that was found at that charge, and so is metastable. The level between the two charges' lowest states is at 1.53 eV from the valence band's edge.", "In the search for starts this pair at -3 lay above its separated parts at every Fermi level, so there it isn't bound, and would last only while they can't move."]}, "run_times": ["HSE06 relaxation and search for lower electronic states in our DFT code, 4 runs (144 atoms): 28 to 57 s each on one H100.", "HSE06 in our DFT code: both charges' relaxations, the points of both curves, and the searches for lower electronic states (144 atoms): 223 s on one H100.", "HSE06 relaxation of the perfect supercell, and band edges in the primitive cell, in our DFT code (144 atoms): 19 s on one H200.", "HSE06 electron–phonon couplings with the band edges in our DFT code (144 atoms): 152 s on one H100.", "DD-r²SCAN in our DFT code: both charges' relaxations, the points of both curves, and the searches for lower electronic states (144 atoms): 301 s on one H100.", "DD-r²SCAN relaxation of the perfect supercell, and band edges in the primitive cell, in our DFT code (144 atoms): 17 s on one H200.", "HISS in our DFT code: both charges' relaxations, the points of both curves, and the searches for lower electronic states (144 atoms): 325 s on one H100.", "HISS relaxation of the perfect supercell, and band edges in the primitive cell, in our DFT code (144 atoms): 49 s on one H200.", "r²SCAN in our DFT code: both charges' relaxations, the points of both curves, and the searches for lower electronic states (144 atoms): 1,417 s on 32 vCPUs (AMD EPYC 9755).", "r²SCAN relaxation of the perfect supercell, and band edges in the primitive cell, in our DFT code (144 atoms): 20 s on 32 vCPUs (AMD EPYC)."]}